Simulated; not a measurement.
{"series": "On ZnF₂(110), BL₃ hands one L to one Zn atom, and leaves with one of the surface's halogen atoms", "what_changes": "the ligand L", "about": "These values are gathered from the members' own records, and the series may have further members that aren't given here. A pair of members is compared in the methods that have both. The methods disagree on it if two put it in opposite orders, each by more than any stated margin, and it's otherwise too close to tell if one is within that margin. Signs are counted likewise. A percentage is null where the mean size is within the margin. Agreement between methods doesn't show that they're right.", "quantities": [{"quantity": "the barrier from the lowest earlier minimum on the surface to the saddle, in eV", "methods_and_checks": ["A model of a step in thermal atomic layer etching. Materials and reagents are varied systematically, so this pair needn't be a known or workable etch. A star marks what is bound to the surface. Each gas is the one written molecule, though some would condense or form dimers, as those of Al and Ga do strongly. Plane-wave PAW DFT on slabs in the DFT code, with no zero-point terms. A learned potential proposed the structures, r²SCAN+rVV10 converged them, and any other method is a single point on those. This sort missed our check against the temperatures at which chlorosilanes begin to exchange Cl for F on fluoride powders, which tests only an order. Over 14 cases, the path's highest point over the free reagent in r²SCAN+rVV10 put 16 of 22 like pairs (73%) in the measured order, where the mark was 75% and chance gives 50%. No other reagent or sort of surface was tested. Si(CH₃)₄, which doesn't react, lay above SiCl₄ on 5 of the 5 fluorides that have both values, where the mark was 5 of 6. No single step's measured barrier was found. RPBE has no dispersion term, so can put a state that dispersion binds, as it does a large adsorbed molecule, far too high. The methods' agreement is therefore also counted without it. A search with twice the effort and another seed led DFT to a highest saddle or a product over 0.1 eV lower in 8 of 28 repeated cases (by up to 1.19 eV), and to another sort of outcome in 3. On bare oxides alone, it found a lower one in 4 of 7. "], "members": [{"member": "Br", "note": "F* + BBr₃ → Br* + BFBr₂. B goes to a bridging F that isn't bonded to that Zn atom. In r²SCAN+rVV10 this path's own products lie 0.6 eV above the saddle. No path was converged up to one of its minima, so a higher saddle may lie there. Its own record lists a doubt.", "r²SCAN+rVV10": 0.39, "HSE06-D3(BJ)": 0.41, "rev-vdW-DF2": 0.34, "RPBE": 0.29, "ωB97M-V": 0.34}, {"member": "CH₃", "note": "F* + B(CH₃)₃ → CH₃* + BF(CH₃)₂. B goes to a bridging F that isn't bonded to that Zn atom. In r²SCAN+rVV10 this path's own products lie 0.4 eV above the saddle.", "r²SCAN+rVV10": 1.06, "HSE06-D3(BJ)": 1.03, "rev-vdW-DF2": 0.91, "RPBE": 0.89, "ωB97M-V": 1.1}, {"member": "Cl", "note": "F* + BCl₃ → Cl* + BFCl₂. B goes to a bridging F that isn't bonded to that Zn atom. The path rises with no saddle."}], "agreement": {"margin": 0.03, "all methods but RPBE": {"on_each_member's_sign": {"agree": 2, "disagree": 0}, "on_each_pair's_order": {"agree": 1, "disagree": 0}}, "all methods": {"on_each_member's_sign": {"agree": 2, "disagree": 0}, "on_each_pair's_order": {"agree": 1, "disagree": 0}}, "HSE06-D3(BJ) against r²SCAN+rVV10": {"on_each_member's_sign": {"agree": 2, "disagree": 0}, "on_each_pair's_order": {"agree": 1, "disagree": 0}, "mean_difference": -0.005, "mean_absolute_difference_as_percent_of_the_mean_size": 3.4, "mean_absolute_difference_in_changes_between_members_as_percent_of_their_mean_size": 7.5}, "rev-vdW-DF2 against r²SCAN+rVV10": {"on_each_member's_sign": {"agree": 2, "disagree": 0}, "on_each_pair's_order": {"agree": 1, "disagree": 0}, "mean_difference": -0.1, "mean_absolute_difference_as_percent_of_the_mean_size": 13.8, "mean_absolute_difference_in_changes_between_members_as_percent_of_their_mean_size": 14.9}, "ωB97M-V against r²SCAN+rVV10": {"on_each_member's_sign": {"agree": 2, "disagree": 0}, "on_each_pair's_order": {"agree": 1, "disagree": 0}, "mean_difference": -0.005, "mean_absolute_difference_as_percent_of_the_mean_size": 6.2, "mean_absolute_difference_in_changes_between_members_as_percent_of_their_mean_size": 13.4}, "RPBE against r²SCAN+rVV10": {"on_each_member's_sign": {"agree": 2, "disagree": 0}, "on_each_pair's_order": {"agree": 1, "disagree": 0}, "mean_difference": -0.135, "mean_absolute_difference_as_percent_of_the_mean_size": 18.6, "mean_absolute_difference_in_changes_between_members_as_percent_of_their_mean_size": 10.4}}}, {"quantity": "the largest rise on the whole way from the reactants to the products, any desorption included, in eV", "methods_and_checks": ["A model of a step in thermal atomic layer etching. Materials and reagents are varied systematically, so this pair needn't be a known or workable etch. A star marks what is bound to the surface. Each gas is the one written molecule, though some would condense or form dimers, as those of Al and Ga do strongly. Plane-wave PAW DFT on slabs in the DFT code, with no zero-point terms. A learned potential proposed the structures, r²SCAN+rVV10 converged them, and any other method is a single point on those. This sort missed our check against the temperatures at which chlorosilanes begin to exchange Cl for F on fluoride powders, which tests only an order. Over 14 cases, the path's highest point over the free reagent in r²SCAN+rVV10 put 16 of 22 like pairs (73%) in the measured order, where the mark was 75% and chance gives 50%. No other reagent or sort of surface was tested. Si(CH₃)₄, which doesn't react, lay above SiCl₄ on 5 of the 5 fluorides that have both values, where the mark was 5 of 6. No single step's measured barrier was found. RPBE has no dispersion term, so can put a state that dispersion binds, as it does a large adsorbed molecule, far too high. The methods' agreement is therefore also counted without it. A search with twice the effort and another seed led DFT to a highest saddle or a product over 0.1 eV lower in 8 of 28 repeated cases (by up to 1.19 eV), and to another sort of outcome in 3. On bare oxides alone, it found a lower one in 4 of 7. "], "members": [{"member": "Br", "note": "F* + BBr₃ → Br* + BFBr₂. B goes to a bridging F that isn't bonded to that Zn atom. In r²SCAN+rVV10 this path's own products lie 0.6 eV above the saddle. No path was converged up to one of its minima, so a higher saddle may lie there. Its path ends far above the lowest product."}, {"member": "CH₃", "note": "F* + B(CH₃)₃ → CH₃* + BF(CH₃)₂. B goes to a bridging F that isn't bonded to that Zn atom. In r²SCAN+rVV10 this path's own products lie 0.4 eV above the saddle.", "r²SCAN+rVV10": 1.5, "HSE06-D3(BJ)": 1.32, "rev-vdW-DF2": 1.06, "RPBE": 1.33, "ωB97M-V": 1.44}, {"member": "Cl", "note": "F* + BCl₃ → Cl* + BFCl₂. B goes to a bridging F that isn't bonded to that Zn atom. In r²SCAN+rVV10 it is the leaving molecule's desorption (with any later settling of the surface), after the exchange, from the most strongly bound state that was found, into which no path was calculated. Along the path alone it's 0.49 eV. No saddle was found on its path.", "r²SCAN+rVV10": 1.54, "HSE06-D3(BJ)": 1.46, "rev-vdW-DF2": 1.19, "RPBE": 0.2, "ωB97M-V": 1.42}], "agreement": {"margin": 0.03, "all methods but RPBE": {"on_each_member's_sign": {"agree": 2, "disagree": 0}, "on_each_pair's_order": {"agree": 0, "disagree": 0, "too_close_to_tell": 1}}, "all methods": {"on_each_member's_sign": {"agree": 2, "disagree": 0}, "on_each_pair's_order": {"agree": 0, "disagree": 1}}, "HSE06-D3(BJ) against r²SCAN+rVV10": {"on_each_member's_sign": {"agree": 2, "disagree": 0}, "on_each_pair's_order": {"agree": 1, "disagree": 0}, "mean_difference": -0.13, "mean_absolute_difference_as_percent_of_the_mean_size": 8.6, "mean_absolute_difference_in_changes_between_members_as_percent_of_their_mean_size": 250.0}, "rev-vdW-DF2 against r²SCAN+rVV10": {"on_each_member's_sign": {"agree": 2, "disagree": 0}, "on_each_pair's_order": {"agree": 1, "disagree": 0}, "mean_difference": -0.395, "mean_absolute_difference_as_percent_of_the_mean_size": 26.0, "mean_absolute_difference_in_changes_between_members_as_percent_of_their_mean_size": 225.0}, "ωB97M-V against r²SCAN+rVV10": {"on_each_member's_sign": {"agree": 2, "disagree": 0}, "on_each_pair's_order": {"agree": 0, "disagree": 0, "too_close_to_tell": 1}, "mean_difference": -0.09, "mean_absolute_difference_as_percent_of_the_mean_size": 5.9, "mean_absolute_difference_in_changes_between_members_as_percent_of_their_mean_size": 150.0}, "RPBE against r²SCAN+rVV10": {"on_each_member's_sign": {"agree": 2, "disagree": 0}, "on_each_pair's_order": {"agree": 0, "disagree": 1}, "mean_difference": -0.755, "mean_absolute_difference_as_percent_of_the_mean_size": 49.7, "mean_absolute_difference_in_changes_between_members_as_percent_of_their_mean_size": 2925.0}}}, {"quantity": "the saddle's energy from the gas, in eV", "methods_and_checks": ["A model of a step in thermal atomic layer etching. Materials and reagents are varied systematically, so this pair needn't be a known or workable etch. A star marks what is bound to the surface. Each gas is the one written molecule, though some would condense or form dimers, as those of Al and Ga do strongly. Plane-wave PAW DFT on slabs in the DFT code, with no zero-point terms. A learned potential proposed the structures, r²SCAN+rVV10 converged them, and any other method is a single point on those. This sort missed our check against the temperatures at which chlorosilanes begin to exchange Cl for F on fluoride powders, which tests only an order. Over 14 cases, the path's highest point over the free reagent in r²SCAN+rVV10 put 16 of 22 like pairs (73%) in the measured order, where the mark was 75% and chance gives 50%. No other reagent or sort of surface was tested. Si(CH₃)₄, which doesn't react, lay above SiCl₄ on 5 of the 5 fluorides that have both values, where the mark was 5 of 6. No single step's measured barrier was found. RPBE has no dispersion term, so can put a state that dispersion binds, as it does a large adsorbed molecule, far too high. The methods' agreement is therefore also counted without it. A search with twice the effort and another seed led DFT to a highest saddle or a product over 0.1 eV lower in 8 of 28 repeated cases (by up to 1.19 eV), and to another sort of outcome in 3. On bare oxides alone, it found a lower one in 4 of 7. "], "members": [{"member": "Br", "note": "F* + BBr₃ → Br* + BFBr₂. B goes to a bridging F that isn't bonded to that Zn atom. In r²SCAN+rVV10 this path's own products lie 0.6 eV above the saddle. No path was converged up to one of its minima, so a higher saddle may lie there. Its own record lists a doubt.", "r²SCAN+rVV10": -1.19, "HSE06-D3(BJ)": -1.14, "rev-vdW-DF2": -0.95, "RPBE": 0.11, "ωB97M-V": -1.18}, {"member": "CH₃", "note": "F* + B(CH₃)₃ → CH₃* + BF(CH₃)₂. B goes to a bridging F that isn't bonded to that Zn atom. In r²SCAN+rVV10 this path's own products lie 0.4 eV above the saddle.", "r²SCAN+rVV10": 0.19, "HSE06-D3(BJ)": 0.33, "rev-vdW-DF2": 0.31, "RPBE": 1.33, "ωB97M-V": 0.3}, {"member": "Cl", "note": "F* + BCl₃ → Cl* + BFCl₂. B goes to a bridging F that isn't bonded to that Zn atom. The path rises with no saddle."}], "agreement": {"margin": 0.03, "all methods but RPBE": {"on_each_member's_sign": {"agree": 2, "disagree": 0}, "on_each_pair's_order": {"agree": 1, "disagree": 0}}, "all methods": {"on_each_member's_sign": {"agree": 1, "disagree": 1}, "on_each_pair's_order": {"agree": 1, "disagree": 0}}, "HSE06-D3(BJ) against r²SCAN+rVV10": {"on_each_member's_sign": {"agree": 2, "disagree": 0}, "on_each_pair's_order": {"agree": 1, "disagree": 0}, "mean_difference": 0.095, "mean_absolute_difference_as_percent_of_the_mean_size": 13.8, "mean_absolute_difference_in_changes_between_members_as_percent_of_their_mean_size": 6.5}, "rev-vdW-DF2 against r²SCAN+rVV10": {"on_each_member's_sign": {"agree": 2, "disagree": 0}, "on_each_pair's_order": {"agree": 1, "disagree": 0}, "mean_difference": 0.18, "mean_absolute_difference_as_percent_of_the_mean_size": 26.1, "mean_absolute_difference_in_changes_between_members_as_percent_of_their_mean_size": 8.7}, "ωB97M-V against r²SCAN+rVV10": {"on_each_member's_sign": {"agree": 2, "disagree": 0}, "on_each_pair's_order": {"agree": 1, "disagree": 0}, "mean_difference": 0.06, "mean_absolute_difference_as_percent_of_the_mean_size": 8.7, "mean_absolute_difference_in_changes_between_members_as_percent_of_their_mean_size": 7.2}, "RPBE against r²SCAN+rVV10": {"on_each_member's_sign": {"agree": 1, "disagree": 1}, "on_each_pair's_order": {"agree": 1, "disagree": 0}, "mean_difference": 1.22, "mean_absolute_difference_as_percent_of_the_mean_size": 176.8, "mean_absolute_difference_in_changes_between_members_as_percent_of_their_mean_size": 11.6}}}, {"quantity": "the adsorption energy, in eV", "methods_and_checks": ["A model of a step in thermal atomic layer etching. Materials and reagents are varied systematically, so this pair needn't be a known or workable etch. A star marks what is bound to the surface. Each gas is the one written molecule, though some would condense or form dimers, as those of Al and Ga do strongly. Plane-wave PAW DFT on slabs in the DFT code, with no zero-point terms. A learned potential proposed the structures, r²SCAN+rVV10 converged them, and any other method is a single point on those. This sort missed our check against the temperatures at which chlorosilanes begin to exchange Cl for F on fluoride powders, which tests only an order. Over 14 cases, the path's highest point over the free reagent in r²SCAN+rVV10 put 16 of 22 like pairs (73%) in the measured order, where the mark was 75% and chance gives 50%. No other reagent or sort of surface was tested. Si(CH₃)₄, which doesn't react, lay above SiCl₄ on 5 of the 5 fluorides that have both values, where the mark was 5 of 6. No single step's measured barrier was found. RPBE has no dispersion term, so can put a state that dispersion binds, as it does a large adsorbed molecule, far too high. The methods' agreement is therefore also counted without it. A search with twice the effort and another seed led DFT to a highest saddle or a product over 0.1 eV lower in 8 of 28 repeated cases (by up to 1.19 eV), and to another sort of outcome in 3. On bare oxides alone, it found a lower one in 4 of 7. "], "members": [{"member": "Br", "note": "F* + BBr₃ → Br* + BFBr₂. The gas is bound as an adduct, by its B to the surface's F. Its own record lists a doubt.", "r²SCAN+rVV10": -1.58, "HSE06-D3(BJ)": -1.55, "rev-vdW-DF2": -1.29, "RPBE": -0.18, "ωB97M-V": -1.52}, {"member": "CH₃", "note": "F* + B(CH₃)₃ → CH₃* + BF(CH₃)₂.", "r²SCAN+rVV10": -0.87, "HSE06-D3(BJ)": -0.7, "rev-vdW-DF2": -0.59, "RPBE": 0.44, "ωB97M-V": -0.79}, {"member": "Cl", "note": "F* + BCl₃ → Cl* + BFCl₂. The gas is bound as an adduct, by its B to the surface's F.", "r²SCAN+rVV10": -1.35, "HSE06-D3(BJ)": -1.25, "rev-vdW-DF2": -1.06, "RPBE": 0.0, "ωB97M-V": -1.29}], "agreement": {"margin": 0.03, "all methods but RPBE": {"on_each_member's_sign": {"agree": 3, "disagree": 0}, "on_each_pair's_order": {"agree": 3, "disagree": 0}}, "all methods": {"on_each_member's_sign": {"agree": 1, "disagree": 1, "too_close_to_tell": 1}, "on_each_pair's_order": {"agree": 3, "disagree": 0}}, "HSE06-D3(BJ) against r²SCAN+rVV10": {"on_each_member's_sign": {"agree": 3, "disagree": 0}, "on_each_pair's_order": {"agree": 3, "disagree": 0}, "mean_difference": 0.1, "mean_absolute_difference_as_percent_of_the_mean_size": 7.9, "mean_absolute_difference_in_changes_between_members_as_percent_of_their_mean_size": 19.7}, "rev-vdW-DF2 against r²SCAN+rVV10": {"on_each_member's_sign": {"agree": 3, "disagree": 0}, "on_each_pair's_order": {"agree": 3, "disagree": 0}, "mean_difference": 0.287, "mean_absolute_difference_as_percent_of_the_mean_size": 22.6, "mean_absolute_difference_in_changes_between_members_as_percent_of_their_mean_size": 1.4}, "ωB97M-V against r²SCAN+rVV10": {"on_each_member's_sign": {"agree": 3, "disagree": 0}, "on_each_pair's_order": {"agree": 3, "disagree": 0}, "mean_difference": 0.0667, "mean_absolute_difference_as_percent_of_the_mean_size": 5.3, "mean_absolute_difference_in_changes_between_members_as_percent_of_their_mean_size": 2.8}, "RPBE against r²SCAN+rVV10": {"on_each_member's_sign": {"agree": 1, "disagree": 1, "too_close_to_tell": 1}, "on_each_pair's_order": {"agree": 3, "disagree": 0}, "mean_difference": 1.35, "mean_absolute_difference_as_percent_of_the_mean_size": 106.8, "mean_absolute_difference_in_changes_between_members_as_percent_of_their_mean_size": 12.7}}}, {"quantity": "the reaction energy, in eV", "methods_and_checks": ["A model of a step in thermal atomic layer etching. Materials and reagents are varied systematically, so this pair needn't be a known or workable etch. A star marks what is bound to the surface. Each gas is the one written molecule, though some would condense or form dimers, as those of Al and Ga do strongly. Plane-wave PAW DFT on slabs in the DFT code, with no zero-point terms. A learned potential proposed the structures, r²SCAN+rVV10 converged them, and any other method is a single point on those. This sort missed our check against the temperatures at which chlorosilanes begin to exchange Cl for F on fluoride powders, which tests only an order. Over 14 cases, the path's highest point over the free reagent in r²SCAN+rVV10 put 16 of 22 like pairs (73%) in the measured order, where the mark was 75% and chance gives 50%. No other reagent or sort of surface was tested. Si(CH₃)₄, which doesn't react, lay above SiCl₄ on 5 of the 5 fluorides that have both values, where the mark was 5 of 6. No single step's measured barrier was found. RPBE has no dispersion term, so can put a state that dispersion binds, as it does a large adsorbed molecule, far too high. The methods' agreement is therefore also counted without it. A search with twice the effort and another seed led DFT to a highest saddle or a product over 0.1 eV lower in 8 of 28 repeated cases (by up to 1.19 eV), and to another sort of outcome in 3. On bare oxides alone, it found a lower one in 4 of 7. "], "members": [{"member": "Br", "note": "F* + BBr₃ → Br* + BFBr₂. The surface after is in the lowest form that was found with the ligand on that atom, and not the path's own. Its own record lists a doubt.", "r²SCAN+rVV10": -1.11, "rev-vdW-DF2": -1.08, "RPBE": -0.82, "HSE06-D3(BJ)": -1.11, "ωB97M-V": -1.16}, {"member": "CH₃", "note": "F* + B(CH₃)₃ → CH₃* + BF(CH₃)₂. The surface after is in the lowest form that was found with the ligand on that atom, and not the path's own. In that form the metal atom has moved by 1.6 Å, and the value includes that.", "r²SCAN+rVV10": 0.55, "rev-vdW-DF2": 0.16, "RPBE": -0.16, "HSE06-D3(BJ)": 0.37, "ωB97M-V": 0.5}, {"member": "Cl", "note": "F* + BCl₃ → Cl* + BFCl₂.", "r²SCAN+rVV10": -0.86, "HSE06-D3(BJ)": -0.84, "rev-vdW-DF2": -0.84, "RPBE": -0.62, "ωB97M-V": -0.91}], "agreement": {"margin": 0.03, "all methods but RPBE": {"on_each_member's_sign": {"agree": 3, "disagree": 0}, "on_each_pair's_order": {"agree": 3, "disagree": 0}}, "all methods": {"on_each_member's_sign": {"agree": 2, "disagree": 1}, "on_each_pair's_order": {"agree": 3, "disagree": 0}}, "rev-vdW-DF2 against r²SCAN+rVV10": {"on_each_member's_sign": {"agree": 3, "disagree": 0}, "on_each_pair's_order": {"agree": 3, "disagree": 0}, "mean_difference": -0.113, "mean_absolute_difference_as_percent_of_the_mean_size": 17.5, "mean_absolute_difference_in_changes_between_members_as_percent_of_their_mean_size": 25.3}, "HSE06-D3(BJ) against r²SCAN+rVV10": {"on_each_member's_sign": {"agree": 3, "disagree": 0}, "on_each_pair's_order": {"agree": 3, "disagree": 0}, "mean_difference": -0.0533, "mean_absolute_difference_as_percent_of_the_mean_size": 7.9, "mean_absolute_difference_in_changes_between_members_as_percent_of_their_mean_size": 12.0}, "ωB97M-V against r²SCAN+rVV10": {"on_each_member's_sign": {"agree": 3, "disagree": 0}, "on_each_pair's_order": {"agree": 3, "disagree": 0}, "mean_difference": -0.05, "mean_absolute_difference_as_percent_of_the_mean_size": 6.0, "mean_absolute_difference_in_changes_between_members_as_percent_of_their_mean_size": 0.0}, "RPBE against r²SCAN+rVV10": {"on_each_member's_sign": {"agree": 2, "disagree": 1}, "on_each_pair's_order": {"agree": 3, "disagree": 0}, "mean_difference": -0.06, "mean_absolute_difference_as_percent_of_the_mean_size": 49.2, "mean_absolute_difference_in_changes_between_members_as_percent_of_their_mean_size": 60.2}}}]}